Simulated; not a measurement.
{"formula": "ThCl4", "space_group": "I4_1/amd", "property": "point defect", "of": {"defect": "Cl vacancy"}, "method": {"name": "r²SCAN+rVV10 supercell at one k-point, searched from several starting structures in PBEsol, corrected for its size, and set against HSE06's band edges", "program": "VASP 6.6.1, with our DFT code for the band edges and the permittivity, and pydefect 0.10.1 for the correction", "known_error": "Seven anion vacancies' levels were 0.6 eV from measured ones on average; formation energies were 0.5 eV off for Schottky and Frenkel pairs, nearly all in halides, and a like calculation of neutral oxygen vacancies was 0.8 eV off."}, "notes": ["Charges from +1 to −1 were calculated, in a supercell of 50 atoms whose images lie 11.3 Å apart. There, at one mean-value k-point, away from Γ, VASP relaxed seven defect structures with PBEsol, and then, with r²SCAN+rVV10, the best at each charge that the defect held. A relaxation stops, often at its first step in the second functional, once it is predicted to gain under 4 meV more in the first or 8 meV in the second, and that gain is counted. One that runs out of steps may have up to 50 meV left. The size correction (after Kumagai and Oba) uses a static permittivity of 6.5 to 11.2 by axis.", "The remaining notes are on the crystal's structure and ground state.", "A real form can lie above another if it is made at high pressure or temperature. DFT can also misrank two forms, as r²SCAN puts rutile above anatase, and hcp Co above bcc.", "The gap of a halide in r²SCAN+rVV10 is typically 25 to 35% too narrow, by our tests.", "With spin–orbit coupling a gap in r²SCAN+rVV10 is usually too narrow, so it needn't be nearer the real one than the gap without."], "caution": "Some of these results are doubtful; see the notes after them.", "structure": {"origin_choice": 2, "cell": {"a": 8.508, "c": 7.46}, "sites": [["Th", "4a", 0, 0.75, 0.125], ["Cl", "16h", 0, 0.0629, 0.2024]], "relaxed_in": "r²SCAN+rVV10", "starting_structure": "a measured one from the Crystallography Open Database"}, "values": {"host_band_gap_eV": 5.32, "stable_charges": [1, 0], "further_charges_may_be_stable": true, "transition_levels": [{"charges": "+1/0", "above_valence_band_eV": 4.09, "below_conduction_band_eV": 1.23, "kind": "electron localised at the defect"}], "formation_energy_with_fermi_level_at_valence_band_top_eV": {"+1": -3.19, "0": 0.89}, "formation_energy_with_fermi_level_in_mid_gap_eV": -0.54, "growth_for_these_energies": {"favours_the_defect": "most", "chemical_potentials_from_elements_at_0_K_eV": {"Cl": -3.22}, "in_equilibrium_with": ["elemental Th"]}, "opposite_growth": {"chemical_potentials_from_elements_at_0_K_eV": {"Cl": -1.2}, "in_equilibrium_with": ["Cl₂ gas at 1000 K and 1 bar"], "adds_to_formation_energy_eV": 2.02}, "unpaired_electrons": {"+1": 0, "0": 1}, "capture_of_a_carrier": {"charge_before": 0, "captures": "hole", "zero_phonon_line_eV": 4.09, "relaxation_energy_eV": 0.84, "mean_phonon_energy_meV": 31, "huang_rhys_factor": 27.2, "classical_barrier_to_nonradiative_capture_eV": 3.15, "emission_peak_if_radiative_eV": 3.25, "emission_width_at_300_K_eV": 0.52}}, "ground_state": {"method": "r²SCAN+rVV10", "program": "our DFT code", "energy_above_hull_meV_per_atom": 14, "magnetic_order": "none"}, "notes_on_the_results": {"notes": ["Aligned by the mean electrostatic potential, HSE06's valence-band top lies 0.52 eV below r²SCAN+rVV10's, and its conduction-band bottom 0.57 eV above r²SCAN+rVV10's, whose gap is 4.22 eV with the supercell's settings. These values leave out spin–orbit coupling, which narrows the ground state's gap by 0.13 eV. Unless it is said below, a deep level stays put while those edges move, so its depth changes by that edge's shift.", "At the level (+1/0) the electron is localised on a single Th (one with 7 Cl neighbours). Its energy is taken from the orbital that it fills, in the distorted cell with that orbital empty, since r²SCAN would spread it out, and moves with the conduction-band bottom from r²SCAN to HSE06. It isn't known whether the defect can turn negative, since no starting structure put a second electron into the first one's distortion.", "At a charge of +1, one Cl atom nearby moves 1.0 Å, to lie between two empty sites, and then has 2 Th at 2.74 to 2.77 Å. At a charge of 0 the defect has the localised electron. 97% of its orbital is on one Th. The Th's 7 bonds to Cl, of 2.61 to 2.85 Å, lengthen by between 0.08 and 0.22 Å.", "At a charge of 0 the defect can capture a hole from the valence-band top, which frees 4.09 eV. The atoms then move, by 4.7 amu^½ Å in mass-weighted distance, and give 0.84 eV to phonons, so the emission peaks at 3.25 eV. Of that relaxation, 0.30 eV is the correction for the cell's size, mostly for the ions' polarisation beyond it. The motion and its forces are only those within the cell. By the forces that set off that motion, the phonons' mean energy is 31 meV, and so the Huang–Rhys factor is 27. That makes the band 0.38 eV wide at half its height in the cold, and 0.52 eV at 300 K. The two states' parabolas cross 3.2 eV up, which is the classical barrier to capture without light. Any error in HSE06's gap passes into these energies. Stiff modes rule the phonons' mean energy, so the Huang–Rhys factor is a lower bound. The hole is taken from its band's edge, though by this method it first traps itself in this crystal, by 0.72 eV, which would lower the zero-phonon line by as much. In our tests in GaN, this method's emission peaks were 0.15 to 0.9 eV too low.", "Much of the conduction-band bottom lies on Th, whose 5f levels r²SCAN+rVV10 misplaces, so the defect's levels are less sure than usual.", "By this method an electron also traps itself in the perfect crystal, by 0.61 eV, so no more than the rest of its depth binds it to the defect.", "Cl₂ is taken as no richer than at 1000 K and 1 bar, and all else is at 0 K. With the Fermi level less than 3.19 eV above the valence-band top its energy is below zero, so it would form until it had pushed the Fermi level back.", "Only the nearest neighbours are listed, so longer bonds may be left out. HSE06 often makes so wide a gap too narrow, by a few tenths of an eV or, in the widest, by over 2 eV, so levels may lie further from one edge or both than is given, and one just inside the true gap may be missed. The edges' error also passes into the formation energies of charged states, and of those with a shallow or localised carrier.", "The remaining notes are on the crystal's structure and ground state.", "The crystal lies 14 meV per atom above another structure of this formula, one from the Materials Project in space group I4_1/a."]}, "run_times": {"this_property": ["Our DFT code, r²SCAN single point, 2 runs (10 atoms): 5 s (32 k-points) and 11 s (144 k-points) on 4 vCPUs (AMD EPYC).", "Our DFT code, r²SCAN single point with band energies, 3 runs (10 atoms, 32 k-points): from 6 s (bands at 17 k-points) to 11 s (bands at 18 k-points) on 4 vCPUs (AMD EPYC), summing to 25 s.", "Our DFT code, HSE06 single point with band energies, 2 runs (10 atoms, 3×3×3 k-mesh): 25 s (bands at 1 k-point) and 33 s (bands at 2 k-points) on 16 vCPUs (AMD EPYC).", "Our DFT code, r²SCAN single point with band energies (10 atoms, 4×4×4 k-mesh, bands at 4 k-points): 8 s on 4 vCPUs (AMD EPYC).", "Our DFT code, r²SCAN DFPT Γ-point phonons, permittivity and Born charges with their ground state (10 atoms, 32 k-points, further k-points of its own for the field's response): 18 s on 16 vCPUs (AMD EPYC).", "pydefect, finite-size charge corrections, 13 runs: 2 to 4 s each on 4 vCPUs, summing to 35 s.", "Its runs, timed or not, include those on the perfect crystal, and any on an element, but not those behind its hull of competing phases."]}}